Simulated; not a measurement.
{"fragment": "CH3CCH", "formula": "C3H4", "face": "MnP-type RhSi(011)", "about": "Part of a network of reactions for the thermal atomic layer deposition of RhSi on itself. The slab was cut from the crystal at rev-vdW-DF2's lattice (a = 5.570, b = 3.107, c = 6.393 Å), and is 7.0 Å thick, with its lowest 50% of atoms held and Si outermost. In rev-vdW-DF2 it had the lowest surface energy of 38 endings of 9 low-index faces that aren't polar, each in its smallest cell, at chemical potentials midway between those of the film's equilibria with its two neighbouring solids. In rev-vdW-DF2's tests of this slab with Cl, CO and an adatom, a finer k-mesh than the energies' moved an energy of adsorption by up to 0.02 eV (1.2%), and more held layers by 0.05 eV (3.8%), where the percentages are of those energies' mean size. The film is taken to be this form of the crystal, though it may grow in another, or be amorphous.", "method": "Plane-wave PAW DFT. rev-vdW-DF2 made the structures and vibrations, from starts that learned potentials proposed, and r²SCAN+rVV10, optB88-vdW and RPBE are single points on those structures. optB88-vdW is close kin to rev-vdW-DF2, so their agreement shows little, and RPBE has no dispersion, so it binds large fragments too weakly. A star marks what is adsorbed. Each fragment is alone in its cell on a clean face, where a film that grows is crowded and rough. Energies are electronic, with no zero-point energy unless they say so. The slab is Rh48Si48, with its lowest 48 atoms held, in a cell of 1.58 nm² by 22.5 Å, with a dipole correction. Its k-mesh is 2×2 shifted for structures and 2×2 shifted for energies, which are extrapolated from a Gaussian smearing of 0.2 eV. Each energy had a search for lower electronic states. rev-vdW-DF2's also tested for a magnet, and the other methods have spin only where it found one. Free molecules and solids were relaxed in rev-vdW-DF2 too, in cells and meshes of their own, and each method has one cutoff for them and the slab. Atoms count as bonded within 1.22 times the sum of their covalent radii plus 0.1 Å, and hollows of different stacking aren't told apart. Wavenumbers are with the slab held still, so by the reduced mass the stretch of a bond to one of its atoms is too low, by up to about half where that atom is much the lighter.", "search": "The learned potential PET-MAD relaxed 112 starts, which were made by docking it at random sites. It then tried 64 changes to the lowest. Another learned potential relaxed 144 more starts. DFT relaxed 5 of the proposed structures.", "known_errors": ["Against 9 binding energies of H, O and small molecules on Ru, Rh and Ir, derived from measurements, the mean absolute error was 0.33 eV (29% of the mean size) in rev-vdW-DF2, 0.49 (43%) in r²SCAN+rVV10, 0.33 (29%) in optB88-vdW and 0.29 (25%) in RPBE. In rev-vdW-DF2, all of them were too strong. RPBE's error is mostly that of NH₃ and two alkanes, which it binds too weakly or not at all. In rev-vdW-DF2, 7 differences between them of over 0.2 eV (0.61 on average) were 25% off, and 100% had the right sign. So rev-vdW-DF2 missed our pass mark (0.2 eV and 25%, with differences under 50% off and 85% right in sign). Trends between faces are barely tested. No measured case had a halogen, a precursor or a large ligand, or was on Mo or a compound.", "A random 75 early fragments were searched again, about three times as hard and from another seed. In rev-vdW-DF2 that found a state over 0.1 eV lower (3% of a mean formation energy) in 6 of them, by at most 0.8 eV. The larger ones among them had had about 50 to 65 starts on PET-MAD, where later ones have 112."], "adsorption_energy_eV": {"reaction": "CH3CCH(g) → CH3CCH*", "rev-vdW-DF2": -2.09, "r²SCAN+rVV10": -2.29, "optB88-vdW": -2.06, "RPBE": -1.3, "range": "0.99 eV, 51% of their mean size (0.23 eV without RPBE)", "signs": "agree"}, "formation_energy_eV": {"reaction": "3 CH4(g) → CH3CCH* + 4 H2(g)", "rev-vdW-DF2": 2.75, "r²SCAN+rVV10": 3.01, "optB88-vdW": 2.71, "RPBE": 3.67, "range": "0.96 eV, 32% of their mean size (0.30 eV without RPBE)", "signs": "agree"}, "desorption": {"about": "Whole, by detailed balance with an ideal gas, assuming that every collision sticks with no barrier, on 15 sites a nm². It may react sooner. The adsorbate's atoms vibrate harmonically on a rigid slab, with imaginary modes and those under 50 cm⁻¹ raised to that, which understates the entropy of what is loosely bound.", "°C": [200, 300, 400], "rev-vdW-DF2_zero_point_change_on_adsorbing_eV": 0.09, "free_energy_of_adsorption_at_10_Pa_eV": {"rev-vdW-DF2": [-0.72, -0.45, -0.17], "r²SCAN+rVV10": [-0.93, -0.65, -0.38], "optB88-vdW": [-0.69, -0.42, -0.15], "RPBE": [0.07, 0.34, 0.61]}, "log10_rate_constant_per_s": {"rev-vdW-DF2": [-3.6, 0.1, 2.7], "r²SCAN+rVV10": [-5.8, -1.7, 1.2], "optB88-vdW": [-3.3, 0.4, 2.9], "RPBE": [4.8, 7.1, 8.6], "range": [10.6, 8.8, 7.4], "range_without_RPBE": [2.5, 2.1, 1.7]}}, "in_rev-vdW-DF2": {"bonded": "C to 1 Rh and 1 Si (×2)", "bonds_to_the_slab_Å": {"C1–Si(s)": [1.87], "C1–Rh(s)": [2.37], "C3–Si(s)": [1.91], "C3–Rh(s)": [2.32]}, "own_bonds_Å": {"C1–H2": 1.1, "C1–C3": 1.41, "C3–C4": 1.51, "C4–H5": 1.1, "C4–H6": 1.1, "C4–H7": 1.1}, "bader_charge_e": -1.33, "bader_charges_e": {"C1": -0.74, "H2": 0.04, "C3": -0.69, "C4": 0.03, "H5": 0.01, "H6": 0.02, "H7": 0.01}, "work_function_eV": {"clean": 4.84, "with_it": 4.69}, "d_band_centre_of_the_bonded_atoms_when_clean_eV": -2.07, "largest_move_of_a_slab_atom_Å": 0.3, "wavenumbers_cm-1": "115 172 190 248 328 428 442 670 813 946 991 1042 1188 1300 1347 1416 1425 2918 2977 2989 2996", "poses_and_their_eV_above_it_on_the_structures_mesh": [["C to 1 Rh and 1 Si (×2)", 0.0], ["C to 1 Rh and 1 Si (×2)", 0.09], ["C to 1 Rh and 1 Si (×2)", 0.35], ["C to 1 Si; C to 1 Rh", 0.54]], "structure_Å": "C1 0.00 0.00 1.57; H2 0.13 -0.85 2.25; C3 1.06 0.93 1.50; C4 2.27 0.77 2.39; H5 3.17 1.22 1.95; H6 2.08 1.29 3.35; H7 2.48 -0.29 2.61; Rh(s) 0.91 0.00 -0.62; Si(s) -1.34 -0.07 0.26; Si(s) 1.01 2.35 0.22"}, "run_times": ["a search for a fragment's poses with the learned potential PET-MAD (103 atoms): 435 s on 16 vCPUs (Intel Xeon).", "relaxations with a learned potential, and not DFT (103 atoms): 18 s on one shared H100.", "rev-vdW-DF2 relaxation of a slab, 6 runs (96 to 103 atoms): 34 to 359 s each on 16 vCPUs (AMD EPYC, Intel Xeon).", "rev-vdW-DF2 single point on a slab, with a search for lower electronic states, 3 runs (96 to 103 atoms): 20 to 241 s each on 16 vCPUs (AMD EPYC).", "r²SCAN+rVV10 single point on a slab, with a search for lower electronic states, 2 runs (96 to 103 atoms): 98 to 122 s each on 16 vCPUs (AMD EPYC).", "optB88-vdW single point on a slab, with a search for lower electronic states, 2 runs (96 to 103 atoms): 34 to 71 s each on 16 vCPUs (AMD EPYC, Intel Xeon).", "RPBE single point on a slab, with a search for lower electronic states, 2 runs (96 to 103 atoms): 19 to 40 s each on 16 vCPUs (AMD EPYC, Intel Xeon).", "rev-vdW-DF2 force constants of an adsorbate by finite differences in the DFT code, 2 runs (103 atoms): 473 to 1,250 s each on 16 vCPUs (AMD EPYC, Intel Xeon)."]}